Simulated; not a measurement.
{"series": "Ions by the loss of Cl from SnCl₄₋ₙBrₙ, in the gas", "what_changes": "the number of Cl ligands that Br replaces, n", "about": "These values are gathered from the members' own records, and the series may have further members that aren't given here. A pair of members is compared in the methods that have both. The methods disagree on it if two put it in opposite orders, each by more than any stated margin, and it's otherwise too close to tell if one is within that margin. Signs are counted likewise. A percentage is null where the mean size is within the margin. Agreement between methods doesn't show that they're right.", "quantities": [{"quantity": "the threshold at 0 K of dissociative attachment, with the electron on what is lost, in eV", "methods_and_checks": ["A threshold is the least energy that an electron has to bring for the parts at rest, with no barrier or resonance calculated, and a negative one means that the step gives out energy. Single points in PySCF, in a triple-zeta basis with diffuse functions (quadruple zeta for CCSD(T)), on ωB97X-D3(BJ) structures, with a shared spin–orbit shift and, unless the value is vertical, zero-point energy. A member may never have been made. Each ion has the lowest form that any start reached. Other isomers weren't searched for, and may lie lower. Thresholds of attachment aren't checked against measurements."], "members": [{"member": "e⁻ + SnCl4 → SnCl3 + Cl⁻", "ωB97M-V": -0.03, "PBE0-D3(BJ)": -0.04, "r²SCAN-D4": -0.11, "B2GP-PLYP-D3(BJ)": -0.02, "CCSD(T)": 0.07}, {"member": "e⁻ + SnCl3Br → SnCl2Br + Cl⁻", "ωB97M-V": -0.05, "PBE0-D3(BJ)": -0.07, "r²SCAN-D4": -0.14, "B2GP-PLYP-D3(BJ)": -0.05, "CCSD(T)": 0.04}, {"member": "e⁻ + SnCl2Br2 → SnClBr2 + Cl⁻", "ωB97M-V": -0.08, "PBE0-D3(BJ)": -0.1, "r²SCAN-D4": -0.16, "B2GP-PLYP-D3(BJ)": -0.08, "CCSD(T)": 0.01}, {"member": "e⁻ + SnClBr3 → SnBr3 + Cl⁻", "ωB97M-V": -0.1, "PBE0-D3(BJ)": -0.12, "r²SCAN-D4": -0.19, "B2GP-PLYP-D3(BJ)": -0.1, "CCSD(T)": -0.02}], "agreement": {"margin": 0.05, "all methods": {"on_each_member's_sign": {"agree": 0, "disagree": 1, "too_close_to_tell": 3}, "on_each_pair's_order": {"agree": 1, "disagree": 0, "too_close_to_tell": 5}}, "PBE0-D3(BJ) against ωB97M-V": {"on_each_member's_sign": {"agree": 2, "disagree": 0, "too_close_to_tell": 2}, "on_each_pair's_order": {"agree": 1, "disagree": 0, "too_close_to_tell": 5}, "mean_difference": -0.0175, "mean_absolute_difference_as_percent_of_the_mean_size": 26.9, "mean_absolute_difference_in_changes_between_members_as_percent_of_their_mean_size": null}, "r²SCAN-D4 against ωB97M-V": {"on_each_member's_sign": {"agree": 2, "disagree": 0, "too_close_to_tell": 2}, "on_each_pair's_order": {"agree": 1, "disagree": 0, "too_close_to_tell": 5}, "mean_difference": -0.085, "mean_absolute_difference_as_percent_of_the_mean_size": 130.8, "mean_absolute_difference_in_changes_between_members_as_percent_of_their_mean_size": null}, "B2GP-PLYP-D3(BJ) against ωB97M-V": {"on_each_member's_sign": {"agree": 2, "disagree": 0, "too_close_to_tell": 2}, "on_each_pair's_order": {"agree": 1, "disagree": 0, "too_close_to_tell": 5}, "mean_difference": 0.0025, "mean_absolute_difference_as_percent_of_the_mean_size": 3.8, "mean_absolute_difference_in_changes_between_members_as_percent_of_their_mean_size": null}, "CCSD(T) against ωB97M-V": {"on_each_member's_sign": {"agree": 0, "disagree": 0, "too_close_to_tell": 4}, "on_each_pair's_order": {"agree": 1, "disagree": 0, "too_close_to_tell": 5}, "mean_difference": 0.09, "mean_absolute_difference_as_percent_of_the_mean_size": 138.5, "mean_absolute_difference_in_changes_between_members_as_percent_of_their_mean_size": null}}}, {"quantity": "the threshold at 0 K of dissociative ionisation, in eV", "methods_and_checks": ["A threshold is the least energy that an electron has to bring for the parts at rest, with no barrier or resonance calculated, and a negative one means that the step gives out energy. Single points in PySCF, in a triple-zeta basis with diffuse functions (quadruple zeta for CCSD(T)), on ωB97X-D3(BJ) structures, with a shared spin–orbit shift and, unless the value is vertical, zero-point energy. A member may never have been made. Each ion has the lowest form that any start reached. Other isomers weren't searched for, and may lie lower. The check that follows covers only the members that are marked as within it. On 16 measured thresholds of dissociative ionisation (of halomethanes, three hydrides and three carbonyls), ωB97M-V is off by a mean of 0.25 eV (2.1%), which passes the limit of 3% that was set beforehand, as do its trends."], "members": [{"member": "e⁻ + SnCl4 → SnCl3⁺ + Cl + 2 e⁻", "ωB97M-V": 12.23, "PBE0-D3(BJ)": 12.17, "r²SCAN-D4": 12.24, "B2GP-PLYP-D3(BJ)": 12.17, "CCSD(T)": 12.23}, {"member": "e⁻ + SnCl3Br → SnCl2Br⁺ + Cl + 2 e⁻", "ωB97M-V": 12.05, "PBE0-D3(BJ)": 11.99, "r²SCAN-D4": 12.06, "B2GP-PLYP-D3(BJ)": 11.98, "CCSD(T)": 12.05}, {"member": "e⁻ + SnCl2Br2 → SnClBr2⁺ + Cl + 2 e⁻", "ωB97M-V": 11.89, "PBE0-D3(BJ)": 11.82, "r²SCAN-D4": 11.88, "B2GP-PLYP-D3(BJ)": 11.8, "CCSD(T)": 11.88}, {"member": "e⁻ + SnClBr3 → SnBr3⁺ + Cl + 2 e⁻", "ωB97M-V": 11.75, "PBE0-D3(BJ)": 11.66, "r²SCAN-D4": 11.72, "B2GP-PLYP-D3(BJ)": 11.64, "CCSD(T)": 11.72}], "agreement": {"margin": 0.05, "all methods": {"on_each_member's_sign": {"agree": 4, "disagree": 0}, "on_each_pair's_order": {"agree": 6, "disagree": 0}}, "PBE0-D3(BJ) against ωB97M-V": {"on_each_member's_sign": {"agree": 4, "disagree": 0}, "on_each_pair's_order": {"agree": 6, "disagree": 0}, "mean_difference": -0.07, "mean_absolute_difference_as_percent_of_the_mean_size": 0.6, "mean_absolute_difference_in_changes_between_members_as_percent_of_their_mean_size": 6.2}, "r²SCAN-D4 against ωB97M-V": {"on_each_member's_sign": {"agree": 4, "disagree": 0}, "on_each_pair's_order": {"agree": 6, "disagree": 0}, "mean_difference": -0.005, "mean_absolute_difference_as_percent_of_the_mean_size": 0.1, "mean_absolute_difference_in_changes_between_members_as_percent_of_their_mean_size": 8.7}, "B2GP-PLYP-D3(BJ) against ωB97M-V": {"on_each_member's_sign": {"agree": 4, "disagree": 0}, "on_each_pair's_order": {"agree": 6, "disagree": 0}, "mean_difference": -0.0825, "mean_absolute_difference_as_percent_of_the_mean_size": 0.7, "mean_absolute_difference_in_changes_between_members_as_percent_of_their_mean_size": 10.6}, "CCSD(T) against ωB97M-V": {"on_each_member's_sign": {"agree": 4, "disagree": 0}, "on_each_pair's_order": {"agree": 6, "disagree": 0}, "mean_difference": -0.01, "mean_absolute_difference_as_percent_of_the_mean_size": 0.1, "mean_absolute_difference_in_changes_between_members_as_percent_of_their_mean_size": 6.2}}}, {"quantity": "the threshold at 0 K of dissociative attachment, with the electron on what remains, in eV", "methods_and_checks": ["A threshold is the least energy that an electron has to bring for the parts at rest, with no barrier or resonance calculated, and a negative one means that the step gives out energy. Single points in PySCF, in a triple-zeta basis with diffuse functions (quadruple zeta for CCSD(T)), on ωB97X-D3(BJ) structures, with a shared spin–orbit shift and, unless the value is vertical, zero-point energy. A member may never have been made. Each ion has the lowest form that any start reached. Other isomers weren't searched for, and may lie lower. Thresholds of attachment aren't checked against measurements."], "members": [{"member": "e⁻ + SnCl4 → SnCl3⁻ + Cl", "ωB97M-V": -0.53, "PBE0-D3(BJ)": -0.51, "r²SCAN-D4": -0.51, "B2GP-PLYP-D3(BJ)": -0.64, "CCSD(T)": -0.54}, {"member": "e⁻ + SnCl3Br → SnCl2Br⁻ + Cl", "ωB97M-V": -0.53, "PBE0-D3(BJ)": -0.51, "r²SCAN-D4": -0.51, "B2GP-PLYP-D3(BJ)": -0.64, "CCSD(T)": -0.54}, {"member": "e⁻ + SnCl2Br2 → SnClBr2⁻ + Cl", "ωB97M-V": -0.53, "PBE0-D3(BJ)": -0.51, "r²SCAN-D4": -0.51, "B2GP-PLYP-D3(BJ)": -0.63, "CCSD(T)": -0.56}, {"member": "e⁻ + SnClBr3 → SnBr3⁻ + Cl", "ωB97M-V": -0.53, "PBE0-D3(BJ)": -0.51, "r²SCAN-D4": -0.51, "B2GP-PLYP-D3(BJ)": -0.63, "CCSD(T)": -0.56}], "agreement": {"margin": 0.05, "all methods": {"on_each_member's_sign": {"agree": 4, "disagree": 0}, "on_each_pair's_order": {"agree": 0, "disagree": 0, "too_close_to_tell": 6}}, "PBE0-D3(BJ) against ωB97M-V": {"on_each_member's_sign": {"agree": 4, "disagree": 0}, "on_each_pair's_order": {"agree": 0, "disagree": 0, "too_close_to_tell": 6}, "mean_difference": 0.02, "mean_absolute_difference_as_percent_of_the_mean_size": 3.8, "mean_absolute_difference_in_changes_between_members_as_percent_of_their_mean_size": null}, "r²SCAN-D4 against ωB97M-V": {"on_each_member's_sign": {"agree": 4, "disagree": 0}, "on_each_pair's_order": {"agree": 0, "disagree": 0, "too_close_to_tell": 6}, "mean_difference": 0.02, "mean_absolute_difference_as_percent_of_the_mean_size": 3.8, "mean_absolute_difference_in_changes_between_members_as_percent_of_their_mean_size": null}, "B2GP-PLYP-D3(BJ) against ωB97M-V": {"on_each_member's_sign": {"agree": 4, "disagree": 0}, "on_each_pair's_order": {"agree": 0, "disagree": 0, "too_close_to_tell": 6}, "mean_difference": -0.105, "mean_absolute_difference_as_percent_of_the_mean_size": 19.8, "mean_absolute_difference_in_changes_between_members_as_percent_of_their_mean_size": null}, "CCSD(T) against ωB97M-V": {"on_each_member's_sign": {"agree": 4, "disagree": 0}, "on_each_pair's_order": {"agree": 0, "disagree": 0, "too_close_to_tell": 6}, "mean_difference": -0.02, "mean_absolute_difference_as_percent_of_the_mean_size": 3.8, "mean_absolute_difference_in_changes_between_members_as_percent_of_their_mean_size": null}}}]}